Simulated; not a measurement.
{"material": "amorphous Ca₀.₉Ta₀.₁O₁.₁₅ on GaN", "family": "amorphous insulators on GaN and silicon carbide", "design": {"channel": "GaN", "host": "Ca", "guest": "Ta", "share": 0.1, "nitrogen": 0}, "what": "one cell of amorphous Ca₀.₉Ta₀.₁O₁.₁₅", "formula": "Ca50Ta6O65", "method": "Quenched from the melt with the learned potential PET-MAD, which also gave the vibrations, and relaxed with its cell in r²SCAN (our DFT code). The gap with vibrations is from one snapshot, so its difference from the gap at rest is noisy. A gap is at Γ. It passes over one filled level for every 20 anions, and up to as many empty ones that are spread over fewer than ten atoms. Our DFT code is version 0.2.0, and VASP is version 6.6.1, in our patched build r10. PET-MAD gives forces in two ways, as the gradient of its energy and by a quicker direct prediction, which needn't agree with it. This cell was quenched with the gradient, and the glasses in the method's own check against measurements with the direct forces. The optical permittivity is from r²SCAN in VASP.", "check_against_measurements": {"summary": "Barriers for holes were compared with 18 photoemission values from three groups, mostly of simple oxides on GaN. A change of insulator within one group's values was 0.63 eV off, against 1.03 eV for predicting no change, but among the metal oxides alone it was hardly better than predicting no change. Barriers for electrons failed the same check (1.6 eV off, no better than no change), and oxynitrides, the interface's own dipole and the other properties are unchecked.", "properties": {"barrier for holes": {"bar": "missed, with an error in a change of 0.63 eV, where 0.5 was allowed and predicting no change gives 1.03", "least_change_taken_as_resolved": "0.65 eV"}}, "failed": {"barrier for electrons": "an error in a change of 1.63 eV, against a bar of 0.50 and 1.60 for predicting no change"}}, "known_limit": "Against 12 measured cases on GaN and SiC, ten of this method's conduction edges were within about 0.8 eV, as often high as low. MgO's was about 3 eV too low, and that of an oxide of Al and Ti 1.5 eV too high. So a change in the barrier for electrons between insulators was no better than predicting none.", "caveats": ["By our own rule, a cell is partly crystallised if its cations' strongest Bragg peak is over half a perfect crystal's. Glassy ones have 0.15 to 0.4 of it, and some lie between.", "The hybrid's gaps of these glasses can miss those of real films by about 2 eV either way. Silica's is 9.9 eV against a measured 8.9 (Afanas'ev and Stesmans, 2000), and MgO's barriers on GaN are 2.3 eV for holes and 0.1 for electrons, against a measured 1.2 and 2.8 (Supardan and colleagues, 2019)."], "quench_ps": 13.8, "partly_crystallised": false, "density_g_cm3": 3.654, "optical_permittivity_zz": 3.367, "gap_ev": {"r2scan": 3.28, "hse06": 4.214, "dielectric_dependent_pbe0": 5.343, "dielectric_dependent_pbe0_with_vibrations": 5.07}, "cations": {"Ca": {"anions_around": 5.36, "median_bond_angstrom": 2.346}, "Ta": {"anions_around": 5.333, "median_bond_angstrom": 1.973}}, "largest_force_left_ev_angstrom": 0.049, "structure_from_learned_potential": {"lattice_angstrom": [[12.32, 0.0, 0.0], [0.0, 12.32, 0.0], [0.0, 0.0, 12.32]], "sites_fractional": [["O", 0.4034, 0.0733, 0.5337], ["O", 0.7345, 0.8681, 0.1094], ["O", 0.5915, 0.2584, 0.5911], ["O", 0.3126, 0.5412, 0.4356], ["O", 0.502, 0.9291, 0.2899], ["O", 0.2605, 0.8788, 0.5825], ["O", 0.1994, 0.6113, 0.6848], ["Ca", 0.1876, 0.0497, 0.1635], ["Ca", 0.6656, 0.9326, 0.7373], ["Ca", 0.398, 0.3107, 0.1452], ["O", 0.9408, 0.9017, 0.3635], ["O", 0.9827, 0.0227, 0.0569], ["O", 0.2499, 0.086, 0.9789], ["O", 0.5256, 0.4757, 0.5], ["Ca", 0.1267, 0.3523, 0.1545], ["O", 0.9437, 0.7805, 0.1397], ["Ca", 0.6565, 0.1798, 0.7622], ["Ca", 0.5973, 0.7827, 0.2696], ["Ca", 0.589, 0.0706, 0.5204], ["Ca", 0.9351, 0.4402, 0.3123], ["O", 0.4164, 0.951, 0.9889], ["Ca", 0.6537, 0.2499, 0.0371], ["Ca", 0.0821, 0.1181, 0.9107], ["Ca", 0.6756, 0.4851, 0.171], ["Ca", 0.9486, 0.7185, 0.3443], ["Ca", 0.1291, 0.291, 0.5816], ["Ca", 0.7453, 0.4339, 0.8747], ["Ta", 0.2734, 0.9313, 0.9401], ["O", 0.5777, 0.7874, 0.8258], ["Ca", 0.9637, 0.5074, 0.012], ["Ca", 0.7186, 0.545, 0.4383], ["Ca", 0.868, 0.509, 0.6378], ["Ta", 0.4775, 0.4244, 0.9044], ["O", 0.7436, 0.0716, 0.6317], ["Ca", 0.9139, 0.2462, 0.0634], ["Ca", 0.4103, 0.9523, 0.6786], ["Ca", 0.5221, 0.1004, 0.2543], ["O", 0.7857, 0.11, 0.105], ["O", 0.2976, 0.3213, 0.5492], ["O", 0.6015, 0.6797, 0.4215], ["Ca", 0.2916, 0.1301, 0.4022], ["O", 0.1159, 0.2098, 0.7538], ["Ca", 0.8828, 0.9962, 0.5189], ["O", 0.6831, 0.0406, 0.9074], ["O", 0.5496, 0.9027, 0.5834], ["Ca", 0.1429, 0.0435, 0.6577], ["Ta", 0.8048, 0.7335, 0.1074], ["O", 0.1919, 0.2056, 0.2474], ["O", 0.6451, 0.1589, 0.3722], ["Ca", 0.4334, 0.136, 0.9387], ["Ca", 0.2752, 0.7083, 0.5141], ["O", 0.87, 0.9023, 0.9008], ["Ca", 0.6109, 0.7336, 0.592], ["Ca", 0.0447, 0.2069, 0.3645], ["O", 0.0613, 0.3027, 0.9764], ["O", 0.2544, 0.9618, 0.3121], ["O", 0.1171, 0.7044, 0.409], ["O", 0.2754, 0.6801, 0.1313], ["Ca", 0.7156, 0.672, 0.8068], ["O", 0.3689, 0.3171, 0.9524], ["O", 0.706, 0.5707, 0.6322], ["Ca", 0.4081, 0.9058, 0.4392], ["Ca", 0.9619, 0.3135, 0.7942], ["O", 0.5182, 0.7373, 0.1185], ["O", 0.5376, 0.4252, 0.0582], ["O", 0.3937, 0.7303, 0.3667], ["Ta", 0.8236, 0.0352, 0.9651], ["Ca", 0.3551, 0.8293, 0.1979], ["Ca", 0.5591, 0.3198, 0.4049], ["Ta", 0.4662, 0.5933, 0.4124], ["O", 0.1502, 0.9553, 0.8355], ["O", 0.7974, 0.3396, 0.7092], ["O", 0.6001, 0.3118, 0.8758], ["O", 0.0592, 0.4378, 0.6794], ["Ca", 0.2324, 0.6558, 0.9633], ["O", 0.7322, 0.3962, 0.3245], ["O", 0.9548, 0.2801, 0.2271], ["Ca", 0.4446, 0.6715, 0.7947], ["O", 0.9197, 0.5095, 0.8285], ["Ca", 0.0271, 0.8529, 0.9848], ["O", 0.5121, 0.5277, 0.2829], ["O", 0.4353, 0.6538, 0.5996], ["Ca", 0.9277, 0.816, 0.73], ["O", 0.7951, 0.3862, 0.0435], ["O", 0.021, 0.9191, 0.6168], ["O", 0.0305, 0.5223, 0.1805], ["Ca", 0.2784, 0.3711, 0.369], ["O", 0.9006, 0.5632, 0.4479], ["Ca", 0.1701, 0.8024, 0.7225], ["O", 0.9845, 0.652, 0.6638], ["O", 0.7639, 0.7982, 0.6846], ["Ca", 0.1199, 0.9065, 0.4395], ["O", 0.7969, 0.6435, 0.9869], ["Ca", 0.7888, 0.22, 0.291], ["Ta", 0.0662, 0.5723, 0.7715], ["O", 0.4183, 0.2491, 0.3195], ["O", 0.7622, 0.6558, 0.2296], ["O", 0.5111, 0.1743, 0.0948], ["O", 0.1331, 0.1173, 0.4973], ["O", 0.388, 0.5526, 0.931], ["O", 0.4235, 0.3996, 0.7538], ["O", 0.2795, 0.4428, 0.1961], ["Ca", 0.7731, 0.234, 0.5544], ["Ca", 0.4233, 0.5773, 0.1219], ["Ca", 0.0749, 0.5534, 0.5116], ["Ca", 0.2099, 0.3474, 0.8706], ["O", 0.8831, 0.1595, 0.4331], ["Ca", 0.1894, 0.5951, 0.2569], ["O", 0.1332, 0.5116, 0.9021], ["O", 0.4845, 0.0955, 0.7653], ["Ca", 0.3414, 0.486, 0.6146], ["O", 0.0872, 0.3868, 0.4192], ["O", 0.0679, 0.7152, 0.8583], ["Ca", 0.885, 0.9672, 0.2079], ["Ca", 0.596, 0.4324, 0.6674], ["Ca", 0.418, 0.2242, 0.6441], ["O", 0.3101, 0.8038, 0.8484], ["O", 0.8841, 0.1519, 0.8911], ["Ca", 0.5692, 0.8576, 0.9951], ["O", 0.5898, 0.5287, 0.8382], ["O", 0.1999, 0.8779, 0.0579]]}, "structure_after_r2scan": {"lattice_angstrom": [[12.503, 0.006, 0.106], [0.006, 12.431, -0.343], [0.106, -0.343, 12.086]], "sites_fractional": [["O", 0.3864, 0.0755, 0.5431], ["O", 0.7304, 0.8496, 0.1421], ["O", 0.589, 0.2594, 0.5818], ["O", 0.3086, 0.5391, 0.4347], ["O", 0.5128, 0.9492, 0.3267], ["O", 0.2515, 0.8798, 0.5781], ["O", 0.157, 0.6298, 0.6688], ["Ca", 0.1703, 0.0367, 0.1691], ["Ca", 0.6551, 0.9502, 0.7323], ["Ca", 0.4167, 0.3261, 0.1421], ["O", 0.9365, 0.8702, 0.3594], ["O", 0.9872, 0.0114, 0.0724], ["O", 0.2612, 0.0816, 0.0082], ["O", 0.5136, 0.4781, 0.5028], ["Ca", 0.1274, 0.3391, 0.1806], ["O", 0.9403, 0.7198, 0.1125], ["Ca", 0.6675, 0.1946, 0.7374], ["Ca", 0.5838, 0.7945, 0.2776], ["Ca", 0.573, 0.0585, 0.4988], ["Ca", 0.9298, 0.4313, 0.3232], ["O", 0.4355, 0.956, 0.9646], ["Ca", 0.6691, 0.2235, 0.0037], ["Ca", 0.1182, 0.142, 0.9151], ["Ca", 0.6667, 0.4672, 0.1858], ["Ca", 0.9619, 0.6899, 0.322], ["Ca", 0.1339, 0.2993, 0.5872], ["Ca", 0.7414, 0.4629, 0.9154], ["Ta", 0.2899, 0.9354, 0.9399], ["O", 0.5893, 0.7896, 0.8126], ["Ca", 0.0121, 0.5161, 0.0328], ["Ca", 0.7249, 0.5614, 0.4339], ["Ca", 0.8625, 0.4905, 0.6254], ["Ta", 0.4866, 0.4319, 0.897], ["O", 0.7302, 0.0662, 0.6048], ["Ca", 0.92, 0.2654, 0.0585], ["Ca", 0.3996, 0.9679, 0.6882], ["Ca", 0.5174, 0.1042, 0.2452], ["O", 0.7964, 0.1128, 0.0968], ["O", 0.3005, 0.3218, 0.548], ["O", 0.5927, 0.6801, 0.4192], ["Ca", 0.2828, 0.1273, 0.404], ["O", 0.1365, 0.2335, 0.7633], ["Ca", 0.8604, 0.9532, 0.5267], ["O", 0.7263, 0.0677, 0.887], ["O", 0.5321, 0.9054, 0.5869], ["Ca", 0.1462, 0.048, 0.6494], ["Ta", 0.792, 0.7141, 0.1117], ["O", 0.1803, 0.191, 0.2619], ["O", 0.6424, 0.1646, 0.3608], ["Ca", 0.4346, 0.1432, 0.9372], ["Ca", 0.2682, 0.7057, 0.519], ["O", 0.8766, 0.8946, 0.9114], ["Ca", 0.603, 0.7464, 0.5933], ["Ca", 0.0307, 0.1962, 0.3683], ["O", 0.0803, 0.3227, 0.9975], ["O", 0.2449, 0.9521, 0.3159], ["O", 0.1198, 0.6992, 0.4091], ["O", 0.2645, 0.6702, 0.1319], ["Ca", 0.7287, 0.6761, 0.7835], ["O", 0.3818, 0.3219, 0.9466], ["O", 0.706, 0.5743, 0.6219], ["Ca", 0.3897, 0.905, 0.4481], ["Ca", 0.9629, 0.318, 0.7897], ["O", 0.496, 0.7546, 0.1228], ["O", 0.5386, 0.448, 0.051], ["O", 0.3887, 0.7256, 0.3639], ["Ta", 0.8555, 0.0401, 0.9636], ["Ca", 0.3337, 0.819, 0.2042], ["Ca", 0.5556, 0.3197, 0.4078], ["Ta", 0.4624, 0.5927, 0.4147], ["O", 0.2111, 0.9857, 0.8153], ["O", 0.8123, 0.3221, 0.6784], ["O", 0.6119, 0.3284, 0.8641], ["O", 0.0417, 0.4515, 0.6751], ["Ca", 0.2393, 0.6717, 0.9564], ["O", 0.733, 0.3927, 0.3428], ["O", 0.9515, 0.2777, 0.229], ["Ca", 0.4551, 0.6736, 0.7935], ["O", 0.9263, 0.4888, 0.8681], ["Ca", 0.0239, 0.84, 0.0074], ["O", 0.5026, 0.5167, 0.2805], ["O", 0.4287, 0.658, 0.5983], ["Ca", 0.9213, 0.8228, 0.7358], ["O", 0.7737, 0.367, 0.0635], ["O", 0.0208, 0.9177, 0.6243], ["O", 0.0355, 0.5235, 0.2143], ["Ca", 0.2804, 0.3622, 0.37], ["O", 0.9053, 0.5643, 0.4539], ["Ca", 0.1708, 0.8146, 0.7267], ["O", 0.9173, 0.642, 0.7249], ["O", 0.7688, 0.8283, 0.6531], ["Ca", 0.108, 0.8872, 0.4387], ["O", 0.7463, 0.6481, 0.9812], ["Ca", 0.7789, 0.2212, 0.2639], ["Ta", 0.0457, 0.5821, 0.7786], ["O", 0.4159, 0.2455, 0.3143], ["O", 0.7563, 0.631, 0.2305], ["O", 0.5265, 0.1841, 0.0876], ["O", 0.1249, 0.1322, 0.503], ["O", 0.3871, 0.5562, 0.9245], ["O", 0.4307, 0.4034, 0.7451], ["O", 0.2792, 0.4303, 0.1969], ["Ca", 0.766, 0.2116, 0.5145], ["Ca", 0.4236, 0.5859, 0.1186], ["Ca", 0.0779, 0.5474, 0.5063], ["Ca", 0.2216, 0.3725, 0.8835], ["O", 0.8694, 0.1099, 0.3817], ["Ca", 0.2021, 0.5846, 0.2682], ["O", 0.137, 0.5322, 0.896], ["O", 0.5007, 0.1041, 0.7646], ["Ca", 0.35, 0.4847, 0.6104], ["O", 0.0836, 0.3776, 0.421], ["O", 0.0682, 0.7312, 0.8573], ["Ca", 0.8698, 0.9808, 0.2411], ["Ca", 0.6034, 0.4335, 0.6624], ["Ca", 0.42, 0.2295, 0.6485], ["O", 0.3151, 0.8001, 0.8462], ["O", 0.9343, 0.148, 0.8961], ["Ca", 0.5748, 0.8453, 0.9944], ["O", 0.5906, 0.538, 0.8314], ["O", 0.2082, 0.8712, 0.0501]]}, "run_times": ["r²SCAN and HSE06 on the channel's crystal in our DFT code (4 atoms): 11 s on 16 vCPUs (Intel Xeon).", "melt and quench of the insulator on the channel with PET-MAD, 10 runs (298 atoms): 1,281 to 9,546 s each on 16 vCPUs (AMD EPYC).", "r²SCAN relaxation of the stack in our DFT code, 10 runs (388 atoms): 786 to 1,795 s each on 16 vCPUs (Intel Xeon).", "melt, quench and vibrations of the glass with PET-MAD, on its energy's gradient, 6 runs (121 atoms): 3,765 to 4,994 s each on 4 vCPUs (AMD EPYC, Intel Xeon).", "r²SCAN relaxation of the glass in our DFT code, 6 runs (121 atoms): 132 to 537 s each on 16 vCPUs (AMD EPYC).", "levels of the glass in our DFT code, once with HSE06 and twice with dielectric-dependent PBE0, 6 runs (121 atoms): 361 to 793 s each on 16 vCPUs (AMD EPYC)."]}